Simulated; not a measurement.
{"formula": "Ba2OBrF", "space_group": "P3m1", "property": "effective masses", "method": {"name": "r²SCAN+rVV10 without spin–orbit coupling or phonons, as the bare bands' conductivity masses, averaged over each edge's carriers at 300 K", "program": "The DFT code and BoltzTraP2 26.3.1", "known_error": "We have no test on bands as narrow as its holes', whose masses depend strongly on the functional, and whose real carriers often hop as small polarons, while in our tests the electrons' masses of 12 semiconductors were 8% off HSE06's."}, "notes": ["A carrier's mass is the harmonic mean over directions.", "The distance to the next band is the least at one k-point, among the states within 0.1 eV of the edge.", "The remaining notes are on the crystal's structure and ground state.", "The gap in r²SCAN+rVV10 is typically 20 to 30% too narrow, by our tests."], "structure": {"cell": {"a": 4.383, "c": 7.82}, "sites": [["Ba", "1a", 0, 0, 0], ["Ba", "1b", "1/3", "2/3", 0.4055], ["O", "1a", 0, 0, 0.3117], ["Br", "1c", "2/3", "1/3", 0.7131], ["F", "1b", "1/3", "2/3", 0.0585]], "relaxed_in": "r²SCAN+rVV10", "starting_structure": "a calculated one from the Alexandria database"}, "values": {"electron_mass_mₑ": 0.46, "electron_masses_by_direction_mₑ": {"in the ab plane": 0.45, "along c": 0.49}, "electron_density_of_states_mass_mₑ": 0.45, "effective_density_of_conduction_states_at_300_K_per_cm3": 7.6e+18, "conduction_bottom_at": "Γ", "distance_to_the_next_conduction_band_eV": 1.06, "hole_mass_mₑ": 7.0, "hole_masses_by_direction_mₑ": {"in the ab plane": 5.4, "along c": 18}, "hole_density_of_states_mass_mₑ": 17, "effective_density_of_valence_states_at_300_K_per_cm3": 1.7e+21, "valence_top_at": "M", "distance_to_the_next_valence_band_eV": 0.04}, "ground_state": {"method": "r²SCAN+rVV10", "program": "dft", "energy_above_hull_meV_per_atom": 15, "magnetic_order": "none"}, "notes_on_the_results": {"notes": ["The remaining notes are on the crystal's structure and ground state.", "The crystal lies 15 meV per atom above another structure of this formula, one from OQMD in space group Cmme."]}, "run_times": {"this_property": ["r²SCAN+rVV10 single point with band energies, 2 runs (5 atoms, 81 k-points): 9 s (bands at 57 k-points) and 10 s (bands at 54 k-points) on 4 vCPUs (Intel Xeon).", "r²SCAN+rVV10 single point with band energies, 3 runs (5 atoms, 81 k-points): from 6 s to 14 s (both of those: bands at 320 k-points) on 16 vCPUs, summing to 27 s.", "BoltzTraP2, band interpolation and Boltzmann transport (5 atoms, 4 bands, 318 irreducible k-points): 9 s on 4 vCPUs (AMD EPYC).", "Together these used 9.1 vCPU-minutes."]}}